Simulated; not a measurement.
{"material": "amorphous Co₈₇Zr₁₃", "nominal_atomic_percent": {"Co": 87.0, "Zr": 13.0}, "how_its_cells_were_made": "The learned potential PET-OMat-S 1.0 cooled 4 melts of about 100 atoms (starting temperature 1700 to 1900 K) at 13 to 15 K/ps, with its pressure corrected to DFT's, to 45% of their starting temperature, and then to 300 K in a few ps. VASP, in r²SCAN at one k-point, with collinear spin from a ferromagnetic start, then relaxed each glass's atoms and volume at 0 K. So fast a quench leaves more disorder than a real glass has, and the composition may really crystallise or unmix.", "cell": "Number 4 of 4. One cell's values scatter about the glass's.", "atoms_in_the_cell": {"Co": 88, "Zr": 13}, "structure": {"method": "A learned potential's quench, relaxed in r²SCAN by VASP.", "cubic_cell_side_angstrom": 10.746, "positions_angstrom": {"Co": [[3.8, 3.01, 3.09], [6.69, 9.96, 1.08], [5.63, 8.52, 6.03], [4.89, 1.77, 4.73], [9.32, 6.7, 5.13], [1.1, 0.53, 4.21], [6.09, 8.64, 3.45], [7.98, 8.83, 5.15], [1.26, 9.76, 5.85], [5.05, 8.39, 10.7], [4.31, 2.33, 9.77], [6.21, 1.54, 0.18], [9.94, 0.78, 2.85], [6.25, 6.51, 9.61], [3.67, 0.64, 8.36], [4.27, 7.16, 4.4], [6.21, 1.36, 8.5], [4.13, 6.08, 6.46], [1.99, 4.59, 7.04], [8.11, 1.24, 1.49], [10.61, 1.13, 9.02], [1.51, 4.3, 3.13], [7.14, 8.87, 9.72], [0.99, 8.6, 7.98], [3.87, 1.38, 1.27], [1.15, 10.54, 1.79], [10.35, 1.11, 0.56], [2.42, 6.82, 8.06], [8.75, 1.36, 7.82], [5.95, 4.0, 9.72], [4.16, 9.76, 4.65], [0.7, 1.97, 6.62], [8.69, 7.17, 9.89], [0.16, 4.53, 5.5], [8.82, 4.29, 4.29], [5.11, 0.19, 6.59], [8.06, 5.19, 8.76], [7.02, 7.51, 1.06], [9.97, 5.11, 10.22], [9.59, 6.72, 1.29], [8.0, 10.21, 3.07], [1.46, 2.08, 2.22], [8.27, 7.8, 3.07], [3.06, 9.17, 9.18], [2.16, 6.65, 2.9], [8.32, 5.06, 6.44], [3.35, 8.96, 6.81], [3.2, 0.72, 3.38], [6.89, 1.69, 6.09], [4.68, 7.4, 8.29], [3.9, 5.0, 8.92], [10.61, 2.57, 4.24], [6.01, 6.27, 2.84], [7.22, 3.32, 7.62], [4.69, 10.66, 10.35], [7.93, 2.06, 3.89], [2.89, 9.49, 0.78], [2.18, 2.67, 4.87], [6.51, 10.62, 4.74], [9.99, 8.61, 6.43], [2.94, 0.75, 5.98], [3.98, 5.26, 2.61], [7.39, 10.19, 7.25], [0.28, 7.38, 10.02], [9.54, 9.41, 8.67], [2.08, 1.03, 10.45], [7.91, 0.24, 9.78], [2.52, 8.99, 3.21], [10.6, 6.06, 3.31], [2.05, 2.62, 8.59], [8.1, 5.58, 2.71], [0.47, 3.06, 10.43], [10.35, 3.51, 8.04], [1.54, 0.1, 7.93], [6.88, 6.7, 4.97], [4.63, 10.0, 2.15], [0.98, 8.06, 1.44], [7.71, 5.28, 0.43], [5.92, 1.1, 2.71], [0.88, 9.75, 10.13], [3.06, 4.84, 4.8], [5.14, 5.72, 0.64], [4.29, 7.7, 2.09], [9.02, 2.88, 6.08], [5.98, 5.28, 7.5], [5.39, 9.54, 8.38], [0.93, 5.51, 1.05], [1.43, 4.95, 9.33]], "Zr": [[4.26, 3.04, 7.12], [9.41, 0.3, 5.54], [10.44, 6.17, 7.72], [9.33, 9.35, 0.76], [1.71, 7.07, 5.45], [6.0, 4.28, 4.85], [9.82, 3.63, 1.91], [8.41, 2.85, 9.99], [2.89, 3.77, 0.56], [2.88, 6.88, 10.67], [10.56, 8.81, 3.64], [6.22, 3.54, 1.77], [7.58, 7.52, 7.44]]}}, "density": {"method": "The volume that VASP's r²SCAN gave after the learned potential's quench.", "known_error": "Against 31 measured amorphous metals it was 3% high on average, and its root-mean-square error in a change was 9%.", "g_per_cm3": 8.53}}